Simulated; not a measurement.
{"formula": "SrPtBi2", "space_group": "Cmcm", "property": "electric field gradients and quadrupole couplings", "method": {"name": "r²SCAN+rVV10", "program": "dft", "known_error": "These runs use's own PAW data, which differ from the ground state's."}, "notes": ["Spin–orbit coupling is left out, which can move the gradients at and beside Pt and Bi. In our tests it moved some heavy elements' by next to nothing, and Bi's in Bi₂Se₃ by over half.", "We haven't compared a gradient at Pt with measurement, so the known error doesn't cover it."], "caution": "Some of these results are doubtful; see the notes after them.", "values": {"sites": {"Sr": {"Vzz_1e21_V_per_m2": -0.41, "asymmetry": 0.48, "isotope": "87Sr", "quadrupole_coupling_size_MHz": 2.99, "highest_NQR_line_MHz": 0.49}, "Pt": {"Vzz_1e21_V_per_m2": 5.08, "asymmetry": 0.62}, "Bi1": {"Vzz_1e21_V_per_m2": 54.2, "asymmetry": 0.71, "Vzz_axis": "along c", "isotope": "209Bi", "quadrupole_coupling_size_MHz": 553, "highest_NQR_line_MHz": 88.3}, "Bi2": {"Vzz_1e21_V_per_m2": -29.0, "asymmetry": 0.8, "Vzz_axis": "along b", "isotope": "209Bi", "quadrupole_coupling_size_MHz": 296, "highest_NQR_line_MHz": 46.6}}}, "structure": {"cell": {"a": 4.789, "b": 18.854, "c": 5.193}, "sites": [["Sr", "4c", 0, 0.1074, 0.25], ["Pt", "4c", 0, 0.3153, 0.25], ["Bi", "4c", 0, 0.4579, 0.25], ["Bi", "4c", 0, 0.7441, 0.25]], "relaxed_in": "r²SCAN+rVV10", "starting_structure": "a calculated one from the Alexandria database"}, "ground_state": {"method": "r²SCAN+rVV10", "program": "dft", "energy_above_hull_meV_per_atom": 65, "magnetic_order": "none"}, "notes_on_the_results": {"notes": ["The gradients are for atoms at rest. Vzz is the tensor's principal value of largest size. A coupling is the size of eQVzz/h, for the isotope's tabulated quadrupole moment Q (Stone, IAEA, INDC(NDS)-0833, 2021, and for Bi arXiv:2503.19488). A site's number counts its element's sites in the structure's order.", "By Löwdin's projections in the DFT code, Bi1's p orbital along the axis of Vzz holds 0.95 electrons, and the two across it 1.25 each on average; Bi2's p orbital along the axis of Vzz holds 1.22 electrons, and the two across it 1.03 each on average. These counts move charge from anions to cations, so they compare only between sites with like neighbours, and to about 0.03 electron. In our tests such counts followed large changes of a gradient, but not always those of about 10%.", "The gradient at Pt is what is left of large parts that cancel.", "At Sr and Pt, a coarser mesh of k-points may change the gradient by up to a quarter, or by 0.04 × 10²¹ V/m² where it is small.", "Where the asymmetry is near 1, Vzz's sign and axis say little.", "The remaining notes are on the crystal's structure and ground state.", "Another structure of this formula, one from OQMD in space group Pnma, lies 53 meV per atom below the crystal."]}, "run_times": {"this_property": ["r²SCAN+rVV10 single point with electric field gradients (8 atoms, 1,728 k-points): 89 s on 4 vCPUs (Intel Xeon).", "r²SCAN+rVV10 single point with electric field gradients on a coarser k-mesh as a check (8 atoms, 900 k-points): 78 s on 4 vCPUs (Intel Xeon).", "r²SCAN+rVV10 single point (8 atoms, 450 k-points): 13 s on 16 vCPUs (Intel Xeon).", "Together these used 15 vCPU-minutes."]}}